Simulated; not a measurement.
{"formula": "Mo3Ge", "space_group": "Pm-3n", "property": "optical response and colour of a metal", "method": {"name": "r²SCAN", "program": "dft", "known_error": "In our tests on 21 metals, its reflectance near 633 nm missed the measured one by 4 percentage points in the median, but by 19 to 28 in copper, TiN and AuAl₂, and in an earlier test by 38 in VN."}, "notes": ["The spectrum is that of independent particles, without local fields or spin–orbit coupling. The free electrons' damping isn't calculated, but taken as 0.1 eV. The transitions between bands are smeared by 0.1 eV, and their lifetimes, which would smooth peaks and dips, are left out.", "A reflectance is a flat surface's at normal incidence, and the colour is that of its mirror reflection in daylight. They and ε are means over polarisations. The film is free-standing and has that mean ε, and the sunlight is AM1.5G. The sphere is far smaller than the wavelength, and a value for a range is a mean over photon energy.", "The lowest plasmon is taken as the first energy at which ε₁ rises through zero with an ε₂ under 2, or under 5 if that zero is sharp. The strongest peak of energy loss can lie far higher. Over 8 eV ε₁ often grazes zero, so the plasmon can be many eV wide, and another zero could have counted. Its energy hasn't been tested against measurement."], "values": {"unscreened_plasma_energy_of_free_electrons_eV": 5.81, "lowest_plasmon_eV": 21.93, "interband_onset_eV": null, "reflectance_percent": {"450 nm": 61, "550 nm": 58, "633 nm": 58, "650 nm": 58}, "permittivity_at_633_nm": {"ε1": 8.4, "ε2": 32}, "interband_ε2": {"0.5 eV": 79, "0.75 eV": 37, "1 eV": 37, "1.25 eV": 24, "1.5 eV": 26, "2 eV": 31, "3 eV": 24, "5 eV": 11}, "colour_CIELAB": {"L*": 81, "a*": -1, "b*": -2, "C*": 2}, "sunlight_absorbed_by_an_opaque_piece_percent": 38, "daylight_through_a_10_nm_film_percent": 12, "absorption_of_a_small_sphere_in_water_um2_per_um3": {"400 to 700 nm": 8.3, "700 to 1350 nm": 4.4}, "mean_interband_ε2_from_800_to_2500_nm": 36}, "structure": {"cell": {"a": 4.934}, "sites": [["Mo", "6c", 0.25, 0, 0.5], ["Ge", "2a", 0, 0, 0]], "relaxed_in": "r²SCAN", "starting_structure": "a calculated one from the Materials Project"}, "ground_state": {"method": "r²SCAN", "program": "dft", "energy_above_hull_meV_per_atom": 0, "magnetic_order": "none"}, "notes_on_the_results": {"notes": ["The DFT code found the electrons' ground state again for the spectrum, with its own PAW datasets, at the structure that an earlier build had relaxed. The spectrum's ε₁ includes, at each photon energy, the part from the empty bands above those that are summed, and from the atoms' cores where their datasets allow that.", "The mean ε₁ first rises through zero at 1.32 eV, but with an ε₂ of 25 that is too damped to count as a plasmon. The lowest zero that is sharp, or has little loss, is the plasmon at 21.93 eV.", "Up to 8 eV, the mean ε₂ of the transitions between bands has a local peak of 36 at 2.4 eV. It is already over 1 at 0.3 eV, the lowest energy that is looked at, so no onset is given. A clear window, in which it stays under 1 just above the plasmon, is looked for only where the plasmon lies under 5 eV.", "The absorption of a small sphere of it in water has no strong, clear peak between 0.5 and 5 eV, but rises to 49 μm² per μm³ by 5 eV. The sphere's plasmon needs ε₁ near −3.5 and a small ε₂.", "ε₁ only grazes zero at the plasmon of 21.93 eV, so a small change in ε₁ would remove that crossing. At energies just above the plasmon it stays under 0.03, and it turns negative again at 22.25 eV. Its widest positive stretch after that is from 23.32 eV to the spectrum's end, at 24.00 eV."]}, "run_times": {"this_property": ["r²SCAN single point with independent-particle optics (8 atoms, 500 k-points, 71 empty bands, k·p interpolation between the k-points): 35 s on 16 vCPUs (Intel Xeon)."]}}